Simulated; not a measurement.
{"formula": "CrPt2Si3", "space_group": "Pmc2_1", "property": "plasma frequency and Fermi velocity", "method": {"name": "r²SCAN", "program": "The DFT code and BoltzTraP2 26.3.1", "known_error": "In our tests on 28 metals, its plasma frequencies missed the measured ones by 13% in the median and were mostly too high, most of all in the magnets Fe and FeSn, at 1.7 and 2.6 times the measured."}, "notes": ["BoltzTraP2 interpolated the bands from 288 irreducible k-points. The sums over the Fermi surface are at 300 K, without spin–orbit coupling. The plasma frequency is Drude's, unscreened. All electrons are taken to have one mean free path λ, which isn't calculated. Correlations that make electrons heavier are left out.", "These are the figures of the magnetic order that is given, and can change much with that order.", "The remaining notes are on the crystal's structure and ground state.", "r²SCAN puts the magnetic metals Cr, Fe and Co too low in energy beside many of their compounds, so one that has been made can seem unstable, most of all where that element is among its competing phases.", "r²SCAN can give a metal moments that are too large, or that the real one lacks, and can choose the wrong order."], "values": {"plasma_frequency_eV": 2.77, "rms_fermi_velocity_1e5_m_per_s": 5.94, "resistivity_times_mean_free_path_1e-16_ohm_m2": 40.0, "lowest_plasma_frequency_eV": 1.97, "highest_plasma_frequency_eV": 3.8, "resistivity_times_mean_free_path_along_best_axis_1e-16_ohm_m2": 22.8, "resistivity_times_mean_free_path_along_worst_axis_1e-16_ohm_m2": 74.4}, "structure": {"cell": {"a": 3.424, "b": 8.981, "c": 5.424}, "sites": [["Cr", "2a", 0, 0.1081, 0], ["Pt", "2a", 0, 0.2015, 0.4976], ["Pt", "2b", 0.5, 0.4663, 0.5014], ["Si", "2a", 0, 0.3671, 0.1558], ["Si", "2b", 0.5, 0.0482, 0.3119], ["Si", "2b", 0.5, 0.2711, 0.8221]], "relaxed_in": "r²SCAN", "starting_structure": "a guess, made by putting other elements into another crystal's structure, and relaxing or resizing it with learned potentials"}, "ground_state": {"method": "r²SCAN", "program": "dft", "energy_above_hull_meV_per_atom": 25, "magnetic_order": "antiferromagnetic"}, "notes_on_the_results": {"notes": ["The plasma frequency is 3.80 eV along a, 2.17 along c and 1.97 along b, with a root mean square of 2.77. On their own k-mesh, these sums have 0.12 states per eV and atom at the Fermi level.", "The resistivity times λ is 22.8 × 10⁻¹⁶ Ω m² along a, 56.6 along c and 74.4 along b, with a harmonic mean of 40.0."]}, "run_times": {"this_property": ["r²SCAN single point with band energies, 5 runs (24 atoms, 280 k-points, spin-polarised): from 1.8 min (bands at 120 k-points) to 3.7 min (bands at 320 k-points) on 16 vCPUs, summing to 13 min.", "BoltzTraP2, band interpolation and Boltzmann transport, 3 runs (24 atoms): from 6 s (14 bands, 52 irreducible k-points) to 8 s (16 bands, 288 irreducible k-points) on 4 vCPUs (AMD EPYC), summing to 21 s.", "Together these used 3.6 vCPU-hours."]}}